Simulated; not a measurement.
{"formula": "MgO2", "space_group": "Pa-3", "property": "relaxed structure and formation energy", "method": {"name": "r²SCAN", "program": "dft", "known_error": "On oxides and halides in our tests, it missed measured formation enthalpies by 0.07 eV per atom and volumes by 1% on average. Its competing phases and elements may have used one too. Put on one zero, their energies agreed within 0.13 meV per atom in nine of ten, but about one magnetic run in fifty ended in another state."}, "notes": ["A learned potential took the relaxation's first steps, and DFT finished it. No distortion of lower symmetry was looked for, except any that an order of spins or orbitals brings, so the crystal may be unstable against one.", "The hull is built from a list of measured and predicted phases of these elements, in the same method. Most of those were relaxed by a learned potential and then loosely by DFT, which in a few left the potential's cell as it was.", "The formation energy is relative to hcp Mg and O₂ molecules.", "The gap in r²SCAN is typically 20 to 30% too narrow, by our tests."], "structure": {"cell": {"a": 4.834}, "sites": [["Mg", "4a", 0, 0, 0], ["O", "8c", 0.4112, 0.4112, 0.4112]], "relaxed_in": "r²SCAN", "before_relaxation": {"source": "a calculated one from the Materials Project", "space_group": "Pa-3", "cell": {"a": 4.829}, "sites": [["Mg", "4a", 0, 0, 0], ["O", "8c", 0.4106, 0.4106, 0.4106]]}}, "values": {"formation_energy_eV_per_atom": -1.87, "energy_above_hull_meV_per_atom": 121, "cohesive_energy_eV_per_atom": 4.33, "band_gap_eV": 4.69, "gap_is_direct": false, "least_direct_gap_eV": 4.82, "density_g_per_cm3": 3.31, "volume_Å3_per_atom": 9.41, "magnetic_order": "none", "dimensions_of_bonding": 3, "is_polar": false, "nearest_neighbours_Å": {"O–O": 1.49, "Mg–O": 2.08}, "neighbours": {"Mg": "6 O at 2.08 Å [MgO₆ octahedron]", "O": "1 O at 1.49 Å and 3 Mg at 2.08 Å"}, "shortest_distances_of_other_pairs_Å": {"Mg–Mg": 3.42}, "lowest_mixture_of_other_formulas": [{"formula": "MgO", "space_group": "Fm-3m", "share_of_atoms": 0.667, "formation_energy_eV_per_atom": -2.973, "structure_is_from": "the Materials Project"}, {"formula": "O2", "space_group": "C2/m", "share_of_atoms": 0.333, "formation_energy_eV_per_atom": -0.028, "structure_is_from": "the Materials Project"}], "energy_above_that_mixture_meV_per_atom": 121}, "measured": ["Measured: cohesive energy 303.6 kcal/mol (single crystal, atomization enthalpy at 298.15 K).", "Measured: density 3.3 g/cm³.", "Measured: formation enthalpy -148.9 kcal/mol (298 K).", "Measured: formation enthalpy -622 kJ/mol, or -2.15 eV/atom (298 K).", "Measured on MgO2 (Pa-3): optical gap 4.41 eV (nanostructure, UV-Vis absorption)."], "notes_on_the_results": {"notes": ["Through its 6 O, Mg shares corners with 12 Mg (Mg–O–Mg 111°).", "Learned potentials relaxed some other structures of this formula and put them higher, and DFT didn't calculate them. The nearest is in space group R-3m, and is estimated to lie about 80 meV per atom higher.", "The relaxed crystal is itself among the listed phases, one from the Materials Project, and the Materials Project or the COD lists a sample in its space group.", "No moments survive from a start with parallel spins.", "The band gap is indirect, from Γ to a point near k = (0.23, 0.23, 0.23). The least direct gap lies at a point near k = (0.39, 0, 0). Here k is in the reciprocal axes of the conventional cell."]}, "run_times": {"relaxation_and_ground_state": ["r²SCAN single point, 2 runs (12 atoms): 5 s (5×5×5 k-mesh, spin-polarised) and 7 s (432 k-points) on 4 vCPUs (AMD EPYC).", "r²SCAN relaxation (12 atoms, 5×5×5 k-mesh, 5 steps): 7 s on 4 vCPUs (AMD EPYC).", "r²SCAN single point with band energies, 4 runs (12 atoms, 5×5×5 k-mesh): from 5 s (bands at 16 k-points) to 6 s (bands at 35 k-points) on 4 vCPUs (AMD EPYC), summing to 21 s.", "Together these used 2.7 vCPU-minutes."]}}